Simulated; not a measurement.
{"formula": "Bi2Si2O7", "space_group": "C2/m", "property": "refractive index and optical absorption", "method": {"name": "r²SCAN with spin–orbit coupling, by independent particles, with the shift that would give HSE06's gap without the coupling, and without excitons, local fields or phonons", "program": "dft", "known_error": "In our tests it missed 15 measured gaps of compounds of Tl, Pb or Bi by 0.4 eV on average, mostly too low, and eight refractive indices were 4% too high."}, "notes": ["Each transition is smeared by 0.1 eV, which limits how well an onset is placed.", "The remaining notes are on the crystal's structure and ground state.", "With spin–orbit coupling a gap in r²SCAN is usually too narrow, so it needn't be nearer the real one than the gap without."], "structure": {"cell": {"a": 7.093, "b": 9.271, "c": 4.714, "beta": 99.98}, "sites": [["Bi", "4g", 0, 0.3061, 0], ["Si", "4i", 0.2185, 0, 0.4286], ["O", "2c", 0, 0, 0.5], ["O", "4i", 0.3691, 0, 0.7356], ["O", "8j", 0.2504, 0.1456, 0.2511]], "relaxed_in": "r²SCAN", "starting_structure": "a calculated one, made by putting other elements into a structure from the Materials Project or the Crystallography Open Database and relaxing it with the learned potential PET-OMat"}, "values": {"refractive_index_at_long_wavelengths": 2.02, "electronic_permittivity": 4.1, "refractive_index_at_589_nm": 2.09, "refractive_index_at_589_nm_by_polarisation": {"nearly perpendicular to the ab plane": 2.03, "along b": 2.1, "at 5° from a": 2.14}, "birefringence_at_long_wavelengths": 0.1, "birefringence_at_589_nm": 0.107, "abbe_number": 22, "onset_of_direct_absorption_at_1_per_μm_eV": 4.2, "onset_above_band_gap_eV": 1.18, "onset_of_direct_absorption_at_10_per_μm_eV": 4.43, "direct_absorption_at_589_nm_per_μm": 0, "efficiency_of_an_ideal_solar_cell_0.5_μm_thick_by_direct_absorption_percent": 0.4}, "ground_state": {"method": "r²SCAN", "program": "dft", "energy_above_hull_meV_per_atom": 53, "magnetic_order": "none"}, "notes_on_the_results": {"notes": ["Every transition is moved up by 0.74 eV, which without the coupling would make the least direct gap 3.54 eV, as in HSE06. The coupling narrows r²SCAN's least direct gap by 0.46 eV, to 2.34 eV, which the shift makes 3.08 eV. It narrows r²SCAN's band gap by 0.46 eV, and the same change turns the 3.48 eV in HSE06 into 3.02 eV.", "Direct absorption that is under 1 per μm, but can still matter in a thick piece, begins at the least direct gap of 3.08 eV.", "Some polarisation reaches 1 per μm at 4.10 eV, and at 4.23 eV all of them do, a spread of 0.13 eV.", "Up to 10 eV, the mean ε₂, smoothed, has peaks of 4.4 at 4.9 eV, 4.8 at 6.8 eV and 3.9 at 8.4 eV.", "Sunlight (AM1.5G) offers 1.7 mA/cm² above the band gap of 3.02 eV, of which a film 500 nm thick on a mirror, with no reflection at its front, absorbs 0.2. With only the radiative loss of a perfect absorber with that gap, a film's efficiency would be 0.4%.", "Without the coupling, by the same functional and shift, absorption would reach 1 per μm at 4.81 eV, which is 1.33 eV above its band gap of 3.48 eV; the spread between polarisations would be 0.31 eV; the index at 589 nm would be 2.02; the Abbe number would be 29.0; a film's efficiency would be 0.1%.", "The remaining notes are on the crystal's structure and ground state.", "Without spin–orbit coupling, a wide gap in r²SCAN of an oxide of Bi is typically within about 10% of the measured edge of absorption."]}, "run_times": {"this_property": ["r²SCAN single point (11 atoms, 75 k-points): 6 s on 4 vCPUs (AMD EPYC).", "HSE06 single point with band energies (11 atoms, 75 k-points, bands at 2 k-points): 57 s on 16 vCPUs (AMD EPYC).", "r²SCAN+SOC single point with band energies (11 atoms, 75 k-points, with a search for the band edges): 2.0 min on 16 vCPUs (AMD EPYC).", "r²SCAN+SOC single point with independent-particle optics (11 atoms, 150 k-points, 1,200-point k-mesh for the optics, 68 empty bands): 6.1 min on 16 vCPUs (AMD EPYC).", "r²SCAN single point with independent-particle optics (11 atoms, 150 k-points, 1,200-point k-mesh for the optics, 34 empty bands): 72 s on 16 vCPUs (AMD EPYC).", "r²SCAN single point with independent-particle optics (11 atoms, 120 k-points, 34 empty bands): 3.5 min on 4 vCPUs (AMD EPYC).", "Together these used 3.0 vCPU-hours."]}}